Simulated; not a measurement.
{"material": "amorphous Si₈₈Al₁₂ oxynitride with 74% N", "family": "silicate glasses and oxynitrides", "design": {"base": "Si", "second": "Al", "second_percent": 12, "third": null, "third_percent": 0, "fourth": null, "fourth_percent": 0, "nitrogen": 74}, "nominal_atomic_percent": {"Al": 4.97, "N": 43.37, "O": 15.24, "Si": 36.42}, "method": "One cell of this glass, which learned potentials quenched from the melt and DFT then relaxed. One cell's values scatter about the glass's. Springs kept the hot anions from pairing. So fast a quench leaves more disorder than a real glass has, and the composition may really crystallise or unmix. VASP then calculated the cells in r²SCAN+rVV10 at one k-point, without spin. A cell counts as relaxed if no force is over 0.15 eV/Å. A learned potential proposes how the ions follow a strain or a field, and directions in which it slides are pinned. That can leave one cell's modulus a fifth too high. The moduli are Voigt's averages, an upper bound. Neighbours are counted within 1.32 times the cation's usual distance to its three nearest anions, and their means are over the cations. The mean bond length averages each kind of bond's median. The formation energy is from the elements' crystals and molecules, whose runs had their own cutoff and k-meshes, with no correction. The electrons' responses are plain r²SCAN's. The spectrum is of independent electrons on a finer mesh, with the empty bands raised by HSE06's shift. Tauc's line is fitted where α is 30,000 to 200,000 per cm, and no gap is given where it ends well below the cells' lowest transitions. The index is at 633 nm, from ε∞ in a finite field, with that spectrum's dispersion.", "check_against_measurements": {"summary": "Against measurements on dense films and bulk glasses of oxides and oxynitrides, this method's mean error, and its root-mean-square error in a change, were: density 1% low and 5% (45 cases); Young's modulus 18% low and 21% (29 cases); index 1% high and 3% (34 cases); dielectric constant κ 3% low and 37% (76 cases); Tauc gap 13% low and 23% (31 cases, and 1 with no value). Over amorphous materials of all sorts, they were 1% high and 2% for 50 bond lengths, and 1% high and 13% for 53 coordination numbers. No formation energy or thermal conductivity was compared.", "properties": {"density": {"bar": "met", "least_change_taken_as_resolved": "12%"}, "Young's modulus": {"bar": "missed, with an error in a change of 21% (23% among films), against a bar of 11% and 64% for predicting no change", "least_change_taken_as_resolved": "26%"}, "refractive index": {"bar": "missed, with an error in a change of 4.1% among films, against a bar of 3.5% and 19% for predicting no change", "least_change_taken_as_resolved": "7%"}, "dielectric constant κ": {"bar": "missed, with an error in a change of 37% (45% among films), against a bar of 15% and 90% for predicting no change", "least_change_taken_as_resolved": "45%"}, "Tauc gap": {"bar": "missed, with an error in a change of 23%, against a bar of 9% and 39% for predicting no change", "least_change_taken_as_resolved": "26%"}, "mean bond length": {"bar": "missed, with an error in a change of 2.7% among films, against a bar of 2% and 22% for predicting no change", "least_change_taken_as_resolved": "4%"}, "mean coordination number": {"bar": "missed, with an error in a change of 13% (15% among films), against a bar of 10% and 69% for predicting no change", "least_change_taken_as_resolved": "17%"}}}, "atoms_in_the_cell": {"Al": 5, "N": 43, "O": 15, "Si": 36}, "density_g_per_cm3": 2.962, "youngs_modulus_gpa": 200.402, "mean_coordination": 4.073, "mean_bond_length_angstrom": 1.733, "formation_energy_ev_per_atom": -1.515, "static_dielectric_constant": 8.715, "refractive_index": 1.926, "tauc_gap_ev": 4.691, "bulk_modulus_gpa": 129.782, "shear_modulus_gpa": 80.635, "electronic_dielectric_constant": 3.617, "hse06_gap_between_levels_at_gamma_ev": 4.425, "failures": [], "structure_from_the_learned_potential": {"cubic_cell_side_angstrom": 10.389, "positions_angstrom": {"Al": [[6.394, 6.573, 3.169], [4.291, 4.322, 4.481], [2.184, 9.452, 3.697], [7.628, 10.218, 9.039], [10.261, 9.874, 9.612]], "N": [[6.193, 7.876, 4.555], [1.631, 9.769, 10.001], [7.261, 4.682, 10.203], [7.876, 10.078, 1.933], [0.782, 8.546, 4.428], [4.268, 8.662, 0.501], [8.731, 3.928, 4.543], [9.944, 5.544, 0.422], [5.928, 4.96, 4.054], [9.063, 3.268, 8.717], [9.296, 0.716, 8.598], [0.538, 5.38, 5.525], [7.676, 7.79, 7.014], [2.994, 5.26, 3.488], [9.728, 7.966, 2.027], [8.527, 9.453, 4.512], [1.206, 3.215, 4.197], [6.904, 1.899, 2.981], [7.428, 4.779, 2.206], [10.154, 0.75, 0.662], [1.544, 2.037, 1.877], [3.718, 0.113, 8.676], [3.96, 2.479, 3.753], [4.978, 1.656, 7.288], [9.61, 1.473, 3.437], [4.27, 9.207, 6.295], [10.205, 1.884, 6.123], [8.834, 5.785, 8.349], [7.292, 1.236, 10.245], [8.743, 8.671, 9.719], [0.151, 5.515, 3.075], [6.211, 9.511, 8.178], [3.918, 8.815, 3.489], [4.891, 6.06, 1.4], [6.901, 7.607, 1.55], [5.059, 6.771, 7.134], [2.466, 10.131, 2.058], [1.248, 5.228, 8.363], [2.274, 7.219, 6.283], [9.186, 2.993, 1.029], [0.018, 7.618, 7.242], [6.448, 4.183, 7.482], [8.709, 6.952, 4.475]], "O": [[1.242, 9.938, 6.713], [2.735, 4.594, 0.74], [2.289, 1.912, 7.067], [5.05, 3.48, 0.704], [6.173, 2.696, 5.122], [5.637, 0.197, 4.598], [1.961, 0.774, 4.559], [3.129, 2.605, 9.439], [6.16, 7.19, 9.434], [5.177, 0.405, 1.76], [7.645, 1.816, 6.937], [3.217, 7.932, 8.601], [1.915, 6.828, 1.529], [4.049, 4.405, 6.246], [4.307, 4.861, 8.923]], "Si": [[9.542, 5.489, 4.51], [10.211, 1.975, 1.893], [3.772, 3.907, 10.115], [4.051, 9.566, 1.945], [7.72, 4.504, 8.588], [6.255, 2.629, 6.768], [8.951, 7.457, 8.084], [1.072, 6.128, 6.979], [8.588, 4.572, 0.946], [3.146, 5.738, 1.842], [4.925, 10.306, 7.495], [5.435, 1.679, 3.986], [6.064, 4.718, 1.034], [6.211, 7.806, 7.921], [8.3, 8.513, 1.168], [9.172, 1.971, 7.467], [9.98, 2.69, 4.617], [8.254, 0.401, 3.437], [3.46, 1.69, 8.163], [3.658, 7.741, 7.038], [1.022, 8.428, 6.126], [1.443, 4.923, 4.078], [9.646, 8.279, 3.758], [1.337, 1.05, 6.12], [6.725, 0.882, 1.435], [5.011, 9.047, 4.723], [7.17, 3.85, 3.703], [7.676, 8.066, 5.299], [10.221, 5.083, 9.137], [2.314, 2.12, 3.442], [3.175, 9.191, 9.594], [0.301, 6.492, 1.69], [1.509, 0.499, 0.931], [8.906, 1.895, 10.068], [4.921, 5.083, 7.418], [5.531, 7.473, 0.536]]}}, "structure_relaxed_by_dft": {"cubic_cell_side_angstrom": 10.368, "positions_angstrom": {"Al": [[6.38, 6.563, 3.162], [4.276, 4.318, 4.48], [2.188, 9.434, 3.695], [7.606, 10.203, 9.019], [10.236, 9.846, 9.593]], "N": [[6.184, 7.865, 4.544], [1.623, 9.761, 9.978], [7.242, 4.659, 10.188], [7.854, 10.057, 1.916], [0.793, 8.534, 4.43], [4.259, 8.647, 0.49], [8.708, 3.916, 4.556], [9.927, 5.535, 0.413], [5.904, 4.971, 4.054], [9.061, 3.273, 8.702], [9.274, 0.709, 8.585], [0.536, 5.358, 5.515], [7.667, 7.77, 6.99], [2.985, 5.254, 3.485], [9.717, 7.959, 2.017], [8.516, 9.439, 4.501], [1.206, 3.201, 4.184], [6.892, 1.882, 2.961], [7.415, 4.773, 2.216], [10.12, 0.75, 0.656], [1.544, 2.031, 1.859], [3.716, 0.118, 8.657], [3.957, 2.482, 3.749], [4.975, 1.66, 7.265], [9.594, 1.468, 3.431], [4.25, 9.186, 6.277], [10.194, 1.874, 6.12], [8.816, 5.777, 8.337], [7.263, 1.245, 10.214], [8.725, 8.644, 9.689], [0.141, 5.503, 3.066], [6.206, 9.496, 8.14], [3.916, 8.801, 3.476], [4.871, 6.043, 1.393], [6.886, 7.584, 1.542], [5.05, 6.753, 7.116], [2.447, 10.105, 2.05], [1.256, 5.19, 8.348], [2.267, 7.189, 6.273], [9.164, 2.991, 1.022], [0.026, 7.599, 7.249], [6.44, 4.183, 7.458], [8.699, 6.943, 4.464]], "O": [[1.256, 9.92, 6.709], [2.713, 4.576, 0.749], [2.292, 1.925, 7.055], [5.034, 3.466, 0.725], [6.178, 2.709, 5.09], [5.629, 0.205, 4.605], [1.971, 0.773, 4.551], [3.113, 2.588, 9.438], [6.149, 7.178, 9.411], [5.152, 0.412, 1.754], [7.638, 1.822, 6.908], [3.209, 7.917, 8.58], [1.909, 6.82, 1.525], [4.031, 4.379, 6.245], [4.303, 4.839, 8.918]], "Si": [[9.518, 5.476, 4.504], [10.19, 1.982, 1.889], [3.757, 3.892, 10.11], [4.033, 9.546, 1.934], [7.706, 4.5, 8.575], [6.247, 2.634, 6.741], [8.93, 7.449, 8.082], [1.068, 6.097, 6.973], [8.572, 4.57, 0.953], [3.133, 5.728, 1.841], [4.914, 10.285, 7.466], [5.427, 1.675, 3.962], [6.052, 4.708, 1.041], [6.2, 7.79, 7.895], [8.281, 8.493, 1.165], [9.158, 1.967, 7.459], [9.961, 2.68, 4.615], [8.239, 0.397, 3.419], [3.462, 1.693, 8.15], [3.646, 7.719, 7.018], [1.022, 8.407, 6.131], [1.435, 4.908, 4.066], [9.646, 8.263, 3.752], [1.345, 1.051, 6.112], [6.704, 0.887, 1.422], [5.002, 9.03, 4.715], [7.145, 3.851, 3.725], [7.666, 8.054, 5.282], [10.2, 5.046, 9.109], [2.316, 2.116, 3.427], [3.165, 9.178, 9.57], [0.295, 6.479, 1.681], [1.496, 0.501, 0.926], [8.896, 1.882, 10.057], [4.909, 5.071, 7.409], [5.516, 7.454, 0.534]]}}, "run_times": ["melt and quench on the learned potential PET-MAD-S 1.6 (with VASP's single points, to correct its pressure), 6 runs (99 atoms): 2,398 to 2,985 s each on 4 vCPUs (Intel Xeon).", "r²SCAN+rVV10 relaxation in VASP, 6 runs (99 atoms): 193 to 368 s each on 16 vCPUs (AMD EPYC, Intel Xeon).", "r²SCAN response to a field in VASP, 4 runs (99 atoms): 392 to 1,168 s each on 16 vCPUs (AMD EPYC, Intel Xeon).", "r²SCAN+rVV10 force constants in VASP, 4 runs (99 atoms): 340 to 812 s each on 16 vCPUs (AMD EPYC, Intel Xeon).", "r²SCAN+rVV10 elastic constants in VASP, 6 runs (99 atoms): 433 to 1,056 s each on 16 vCPUs (AMD EPYC, Intel Xeon).", "HSE06 levels in VASP, 4 runs (99 atoms): 129 to 146 s each on 16 vCPUs (AMD EPYC).", "r²SCAN optical spectrum in VASP, 4 runs (99 atoms): 370 to 537 s each on 16 vCPUs (AMD EPYC, Intel Xeon)."]}